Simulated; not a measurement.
{"formula": "Ti6NbPt5", "space_group": "P2/m", "property": "electric field gradients and quadrupole couplings", "method": {"name": "r²SCAN", "program": "dft", "known_error": "These runs use the DFT code's usual PAW data, as the ground state did."}, "notes": ["The gradients are for atoms at rest. Vzz is the tensor's principal value of largest size. A coupling is the size of eQVzz/h, for the isotope's tabulated quadrupole moment Q (Stone, IAEA, INDC(NDS)-0833, 2021). A site's number counts its element's sites in the structure's order.", "Spin–orbit coupling is left out, which can move the gradients at and beside Pt. In our tests it moved some heavy elements' by next to nothing, and Bi's in Bi₂Se₃ by over half.", "The gradients are those of the magnetic state, whose order, uneven filling of the orbitals or slight distortion can give a site a gradient or an asymmetry that the structure's symmetry forbids. Where it makes a site's atoms differ, the largest is given. An NQR line leaves out the hyperfine field of that order, which would split it.", "The remaining notes are on the crystal's structure and ground state.", "r²SCAN can give a metal moments that are too large, or that the real one lacks, and can choose the wrong order."], "caution": "Some of these results are doubtful; see the notes after them.", "structure": {"cell": {"a": 4.565, "b": 6.21, "c": 6.886, "beta": 103.65}, "sites": [["Ti", "2i", 0, 0.2497, 0], ["Ti", "4o", 0.3697, 0.2462, 0.6561], ["Nb", "1d", 0.5, 0, 0], ["Pt", "1e", 0.5, 0.5, 0], ["Pt", "2m", 0.1118, 0, 0.3209], ["Pt", "2n", 0.1035, 0.5, 0.3167]], "relaxed_in": "r²SCAN", "starting_structure": "a calculated one from the Alexandria database"}, "values": {"sites": {"Ti1": {"Vzz_1e21_V_per_m2": 0.27, "asymmetry": 0.04, "isotope": "49Ti", "quadrupole_coupling_size_MHz": 1.6, "highest_NQR_line_MHz": 0.342}, "Ti2": {"Vzz_1e21_V_per_m2": -0.99, "asymmetry": 0.57, "isotope": "49Ti", "quadrupole_coupling_size_MHz": 5.89, "highest_NQR_line_MHz": 1.22}, "Nb": {"Vzz_1e21_V_per_m2": -1.49, "asymmetry": 0.28, "isotope": "93Nb", "quadrupole_coupling_size_MHz": 11.5, "highest_NQR_line_MHz": 1.91}, "Pt1": {"Vzz_1e21_V_per_m2": -18.7, "asymmetry": 0.44, "Vzz_axis": "along b"}, "Pt2": {"Vzz_1e21_V_per_m2": 26.0, "asymmetry": 0.56, "Vzz_axis": "along b"}, "Pt3": {"Vzz_1e21_V_per_m2": -9.13, "asymmetry": 0.92, "Vzz_axis": "at 69° to its shortest bond (to Ti)"}}}, "ground_state": {"method": "r²SCAN", "program": "dft", "energy_above_hull_meV_per_atom": 59, "magnetic_order": "antiferromagnetic"}, "notes_on_the_results": {"notes": ["By Löwdin's projections in the DFT code, Pt1's d orbitals hold 8.91 electrons, and dxy + dx²−y² − (dxz + dyz)/2 − dz² is +0.03, with z along the axis of Vzz; Pt2's d orbitals hold 8.88 electrons, and dxy + dx²−y² − (dxz + dyz)/2 − dz² is −0.05, with z along the axis of Vzz; Pt3's d orbitals hold 8.97 electrons, and dxy + dx²−y² − (dxz + dyz)/2 − dz² is 0.00, with z along the axis of Vzz. These counts move charge from anions to cations, so they compare only between sites with like neighbours, and to about 0.03 electron. A positive imbalance makes Vzz more positive, but uneven p orbitals, which aren't counted, often outweigh it.", "The gradient at Pt1, Pt2 and Pt3 is what is left of large parts that cancel.", "At Ti1, Ti2 and Nb, a coarser mesh of k-points may change the gradient by up to a quarter, or by 0.04 × 10²¹ V/m² where it is small.", "We haven't compared a gradient at Pt1, Pt2 and Pt3 with measurement, so the known error doesn't cover it.", "Where the asymmetry is near 1, Vzz's sign and axis say little."]}, "run_times": {"this_property": ["r²SCAN single point with electric field gradients (24 atoms, 490 k-points, spin-polarised): 11 min on 16 vCPUs (Intel Xeon).", "r²SCAN single point with electric field gradients on a coarser k-mesh as a check (24 atoms, 240 k-points, spin-polarised): 4.6 min on 16 vCPUs (Intel Xeon).", "r²SCAN single point (24 atoms, 240 k-points, spin-polarised): 3.3 min on 16 vCPUs (Intel Xeon).", "Together these used 5.0 vCPU-hours."]}}